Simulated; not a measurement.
{"series": "Monolayers of CuInP₂S₆'s type, with X, In and Se", "what_changes": "the element X", "about": "These values are gathered from the members' own records, and the series may have further members that aren't given here. A pair of members is compared in the methods that have both. The methods disagree on it if two put it in opposite orders, each by more than any stated margin, and it's otherwise too close to tell if one is within that margin. Signs are counted likewise. A percentage is null where the mean size is within the margin. Agreement between methods doesn't show that they're right.", "quantities": [{"quantity": "the size of the polarisation, in pC/m", "methods_and_checks": ["Plane-wave PAW DFT in VASP, for free-standing layers with static nuclei, each in its method's own structure. Any values in HSE06 or the RPA are instead single points on the r²SCAN+rVV10 structures. Each layer's type of structure is assumed, and it may never have been made in that form. The cell is hexagonal, with 10 atoms. The polar shift is the height of the mobile ion (Cu or Ag) over the middle of the chalcogens' two planes. The barrier is the top of the path over the polar form, with that form's lattice held. Polarisations, energies and gaps weren't checked against measurements. r²SCAN+rVV10's polar displacements are 21% off those measured in bulk crystals."], "members": [{"member": "AgInP₂Se₆", "LDA": 0.04, "r²SCAN+rVV10": 0.0, "r²SCAN": 0.0, "PBEsol": 0.0}, {"member": "CuInP₂Se₆", "note": "In r²SCAN+rVV10 and r²SCAN another form lies lower.", "r²SCAN+rVV10": 3.31, "r²SCAN": 3.39, "PBEsol": 2.8, "LDA": 2.76, "HSE06": 3.32}], "agreement": {"margin": 0.1, "all methods": {"on_each_member's_sign": {"agree": 1, "disagree": 0, "too_close_to_tell": 1}, "on_each_pair's_order": {"agree": 1, "disagree": 0}}, "r²SCAN+rVV10 against LDA": {"on_each_member's_sign": {"agree": 1, "disagree": 0, "too_close_to_tell": 1}, "on_each_pair's_order": {"agree": 1, "disagree": 0}, "mean_difference": 0.255, "mean_absolute_difference_as_percent_of_the_mean_size": 21.1, "mean_absolute_difference_in_changes_between_members_as_percent_of_their_mean_size": 21.7}, "r²SCAN against LDA": {"on_each_member's_sign": {"agree": 1, "disagree": 0, "too_close_to_tell": 1}, "on_each_pair's_order": {"agree": 1, "disagree": 0}, "mean_difference": 0.295, "mean_absolute_difference_as_percent_of_the_mean_size": 23.9, "mean_absolute_difference_in_changes_between_members_as_percent_of_their_mean_size": 24.6}, "PBEsol against LDA": {"on_each_member's_sign": {"agree": 1, "disagree": 0, "too_close_to_tell": 1}, "on_each_pair's_order": {"agree": 1, "disagree": 0}, "mean_difference": 0.0, "mean_absolute_difference_as_percent_of_the_mean_size": 2.9, "mean_absolute_difference_in_changes_between_members_as_percent_of_their_mean_size": 2.9}}}, {"quantity": "the barrier to uniform reversal with the lattice held, in meV per cell", "methods_and_checks": ["Plane-wave PAW DFT in VASP, for free-standing layers with static nuclei, each in its method's own structure. Any values in HSE06 or the RPA are instead single points on the r²SCAN+rVV10 structures. Each layer's type of structure is assumed, and it may never have been made in that form. The cell is hexagonal, with 10 atoms. The polar shift is the height of the mobile ion (Cu or Ag) over the middle of the chalcogens' two planes. The barrier is the top of the path over the polar form, with that form's lattice held. Polarisations, energies and gaps weren't checked against measurements. r²SCAN+rVV10's polar displacements are 21% off those measured in bulk crystals."], "members": [{"member": "AgInP₂Se₆", "LDA": 1.88}, {"member": "CuInP₂Se₆", "note": "In r²SCAN+rVV10 and r²SCAN another form lies lower.", "r²SCAN+rVV10": 115.21, "r²SCAN": 159.54, "PBEsol": 62.8, "LDA": 55.05, "HSE06": 105.75}]}, {"quantity": "the energy with no polar shift over the polar form's, on that form's lattice, in meV per cell", "methods_and_checks": ["Plane-wave PAW DFT in VASP, for free-standing layers with static nuclei, each in its method's own structure. Any values in HSE06 or the RPA are instead single points on the r²SCAN+rVV10 structures. Each layer's type of structure is assumed, and it may never have been made in that form. The cell is hexagonal, with 10 atoms. The polar shift is the height of the mobile ion (Cu or Ag) over the middle of the chalcogens' two planes. The barrier is the top of the path over the polar form, with that form's lattice held. Polarisations, energies and gaps weren't checked against measurements. r²SCAN+rVV10's polar displacements are 21% off those measured in bulk crystals."], "members": [{"member": "AgInP₂Se₆", "r²SCAN+rVV10": -0.01, "r²SCAN": -0.02, "PBEsol": 0.0, "LDA": 1.87}, {"member": "CuInP₂Se₆", "note": "In r²SCAN+rVV10 and r²SCAN another form lies lower.", "r²SCAN+rVV10": 115.21, "r²SCAN": 165.54, "PBEsol": 61.0, "LDA": 50.81, "HSE06": 105.75}], "agreement": {"margin": 0.5, "all methods": {"on_each_member's_sign": {"agree": 1, "disagree": 0, "too_close_to_tell": 1}, "on_each_pair's_order": {"agree": 1, "disagree": 0}}, "r²SCAN against r²SCAN+rVV10": {"on_each_member's_sign": {"agree": 1, "disagree": 0, "too_close_to_tell": 1}, "on_each_pair's_order": {"agree": 1, "disagree": 0}, "mean_difference": 25.2, "mean_absolute_difference_as_percent_of_the_mean_size": 43.7, "mean_absolute_difference_in_changes_between_members_as_percent_of_their_mean_size": 43.7}, "PBEsol against r²SCAN+rVV10": {"on_each_member's_sign": {"agree": 1, "disagree": 0, "too_close_to_tell": 1}, "on_each_pair's_order": {"agree": 1, "disagree": 0}, "mean_difference": -27.1, "mean_absolute_difference_as_percent_of_the_mean_size": 47.1, "mean_absolute_difference_in_changes_between_members_as_percent_of_their_mean_size": 47.1}, "LDA against r²SCAN+rVV10": {"on_each_member's_sign": {"agree": 1, "disagree": 0, "too_close_to_tell": 1}, "on_each_pair's_order": {"agree": 1, "disagree": 0}, "mean_difference": -31.3, "mean_absolute_difference_as_percent_of_the_mean_size": 57.5, "mean_absolute_difference_in_changes_between_members_as_percent_of_their_mean_size": 57.5}}}, {"quantity": "the polar shift, in Å", "methods_and_checks": ["Plane-wave PAW DFT in VASP, for free-standing layers with static nuclei, each in its method's own structure. Any values in HSE06 or the RPA are instead single points on the r²SCAN+rVV10 structures. Each layer's type of structure is assumed, and it may never have been made in that form. The cell is hexagonal, with 10 atoms. The polar shift is the height of the mobile ion (Cu or Ag) over the middle of the chalcogens' two planes. The barrier is the top of the path over the polar form, with that form's lattice held. Polarisations, energies and gaps weren't checked against measurements. r²SCAN+rVV10's polar displacements are 21% off those measured in bulk crystals."], "members": [{"member": "AgInP₂Se₆", "r²SCAN+rVV10": -0.007, "r²SCAN": 0.0, "PBEsol": -0.002, "LDA": 0.235}, {"member": "CuInP₂Se₆", "note": "In r²SCAN+rVV10 and r²SCAN another form lies lower.", "r²SCAN+rVV10": 1.304, "r²SCAN": 1.345, "PBEsol": 1.298, "LDA": 1.302}], "agreement": {"margin": 0.01, "all methods": {"on_each_member's_sign": {"agree": 1, "disagree": 0, "too_close_to_tell": 1}, "on_each_pair's_order": {"agree": 1, "disagree": 0}}, "r²SCAN against r²SCAN+rVV10": {"on_each_member's_sign": {"agree": 1, "disagree": 0, "too_close_to_tell": 1}, "on_each_pair's_order": {"agree": 1, "disagree": 0}, "mean_difference": 0.024, "mean_absolute_difference_as_percent_of_the_mean_size": 3.7, "mean_absolute_difference_in_changes_between_members_as_percent_of_their_mean_size": 2.6}, "PBEsol against r²SCAN+rVV10": {"on_each_member's_sign": {"agree": 1, "disagree": 0, "too_close_to_tell": 1}, "on_each_pair's_order": {"agree": 1, "disagree": 0}, "mean_difference": -0.0005, "mean_absolute_difference_as_percent_of_the_mean_size": 0.8, "mean_absolute_difference_in_changes_between_members_as_percent_of_their_mean_size": 0.8}, "LDA against r²SCAN+rVV10": {"on_each_member's_sign": {"agree": 1, "disagree": 0, "too_close_to_tell": 1}, "on_each_pair's_order": {"agree": 1, "disagree": 0}, "mean_difference": 0.12, "mean_absolute_difference_as_percent_of_the_mean_size": 18.6, "mean_absolute_difference_in_changes_between_members_as_percent_of_their_mean_size": 18.6}}}, {"quantity": "the gap, in eV", "methods_and_checks": ["Plane-wave PAW DFT in VASP, for free-standing layers with static nuclei, each in its method's own structure. Any values in HSE06 or the RPA are instead single points on the r²SCAN+rVV10 structures. Each layer's type of structure is assumed, and it may never have been made in that form. The cell is hexagonal, with 10 atoms. The polar shift is the height of the mobile ion (Cu or Ag) over the middle of the chalcogens' two planes. The barrier is the top of the path over the polar form, with that form's lattice held. Polarisations, energies and gaps weren't checked against measurements. r²SCAN+rVV10's polar displacements are 21% off those measured in bulk crystals."], "members": [{"member": "AgInP₂Se₆", "r²SCAN+rVV10": 1.31, "r²SCAN": 1.292, "PBEsol": 0.904, "PBEsol with spin–orbit coupling": 0.878, "LDA": 0.891, "HSE06": 1.853}, {"member": "CuInP₂Se₆", "note": "In r²SCAN+rVV10 and r²SCAN another form lies lower.", "r²SCAN+rVV10": 1.411, "r²SCAN": 1.393, "PBEsol": 1.002, "PBEsol with spin–orbit coupling": 0.946, "LDA": 0.973, "HSE06": 2.05}], "agreement": {"margin": 0.02, "all methods": {"on_each_member's_sign": {"agree": 2, "disagree": 0}, "on_each_pair's_order": {"agree": 1, "disagree": 0}}, "r²SCAN against r²SCAN+rVV10": {"on_each_member's_sign": {"agree": 2, "disagree": 0}, "on_each_pair's_order": {"agree": 1, "disagree": 0}, "mean_difference": -0.018, "mean_absolute_difference_as_percent_of_the_mean_size": 1.3, "mean_absolute_difference_in_changes_between_members_as_percent_of_their_mean_size": 0.0}, "PBEsol against r²SCAN+rVV10": {"on_each_member's_sign": {"agree": 2, "disagree": 0}, "on_each_pair's_order": {"agree": 1, "disagree": 0}, "mean_difference": -0.408, "mean_absolute_difference_as_percent_of_the_mean_size": 30.0, "mean_absolute_difference_in_changes_between_members_as_percent_of_their_mean_size": 3.0}, "PBEsol with spin–orbit coupling against r²SCAN+rVV10": {"on_each_member's_sign": {"agree": 2, "disagree": 0}, "on_each_pair's_order": {"agree": 1, "disagree": 0}, "mean_difference": -0.449, "mean_absolute_difference_as_percent_of_the_mean_size": 33.0, "mean_absolute_difference_in_changes_between_members_as_percent_of_their_mean_size": 32.7}, "LDA against r²SCAN+rVV10": {"on_each_member's_sign": {"agree": 2, "disagree": 0}, "on_each_pair's_order": {"agree": 1, "disagree": 0}, "mean_difference": -0.429, "mean_absolute_difference_as_percent_of_the_mean_size": 31.5, "mean_absolute_difference_in_changes_between_members_as_percent_of_their_mean_size": 18.8}, "HSE06 against r²SCAN+rVV10": {"on_each_member's_sign": {"agree": 2, "disagree": 0}, "on_each_pair's_order": {"agree": 1, "disagree": 0}, "mean_difference": 0.591, "mean_absolute_difference_as_percent_of_the_mean_size": 43.4, "mean_absolute_difference_in_changes_between_members_as_percent_of_their_mean_size": 95.0}}}]}